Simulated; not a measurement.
{"formula": "Y3ZrAg2", "space_group": "P4/mmm", "property": "magnetic ground state among collinear orders", "method": {"name": "r²SCAN", "program": "dft", "known_error": "On metals with no moment on V to Ni or in an f shell in our tests, it told rightly whether a magnet has a net moment or is an antiferromagnet in 4 of 7, gave moments to 7 of 18 that have no magnetic order, and made weak magnets' moments several times too large. Its competing phases and elements may have used any of our builds. Put on one zero, their energies agreed within 0.13 meV per atom in nine of ten, but about one magnetic run in fifty ended in another state."}, "notes": ["The moments are spins alone, and a site's is that within a sphere whose radius is about 0.4 of its atom's shortest bond.", "r²SCAN can give a metal moments that are too large, or that the real one lacks, and can choose the wrong order."], "caution": "Some of these results are doubtful; see the notes after them.", "structure": {"cell": {"a": 3.561, "c": 11.927}, "sites": [["Y", "1a", 0, 0, 0], ["Y", "2g", 0, 0, 0.3116], ["Zr", "1d", 0.5, 0.5, 0.5], ["Ag", "2h", 0.5, 0.5, 0.156]], "relaxed_in": "r²SCAN", "starting_structure": "a calculated one from the Alexandria database"}, "values": {"magnetic_order": "antiferromagnetic", "kind_of_order_is_decided_in_this_method": true, "net_moment_μB_per_formula_unit": 0.0, "site_moments_μB": {"Zr": [0.72, -0.72]}, "list_of_orders": [{"order": "the ground state's order (spins opposed in all of the Zr–Zr pairs at 3.55 Å)", "energy_meV_per_magnetic_atom": -31}, {"order": "spins opposed in half of the Zr–Zr pairs at 3.55 Å (0.3 μB on Zr)", "energy_meV_per_magnetic_atom": -3.8}, {"order": "no moments", "energy_meV_per_magnetic_atom": 0}]}, "ground_state": {"method": "r²SCAN", "program": "dft", "energy_above_hull_meV_per_atom": 61}, "notes_on_the_results": {"notes": ["By their coarse meshes of k-points, the list's energies can be several meV off.", "Spins are opposed in all of the Zr–Zr pairs at 3.56 Å and in none at 5.04 Å. The spins form alternating (110) layers, 2.5 Å apart.", "This is the lowest state found from ten collinear starts. The list's distances and energies, per Zr, are from rougher runs with fewer k-points, on the structure relaxed from parallel spins. With the two compared states relaxed and with the full k-points, this state lies 32 meV per Zr below the state without moments."]}}